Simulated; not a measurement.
{"formula": "Ba2YAuO6", "space_group": "Fm-3m", "property": "Seebeck coefficient against doping and temperature", "of": {"carriers": "holes"}, "method": {"name": "Boltzmann equation at a constant relaxation time, on r²SCAN's bands with spin–orbit coupling", "program": "The DFT code and BoltzTraP2 26.3.1", "known_error": "In our only tests with gaps over 1 eV in r²SCAN, on three oxides and TiCoSb, whose gaps reach 2.2 eV, it fell short of all 14 measured coefficients, typically by a third."}, "notes": ["BoltzTraP2 interpolated the bands from 155 k-points that symmetry leaves distinct, and misses further points near the edges by about 1 meV.", "Each mass is that of one parabolic band with as many holes and the same conductivity or Seebeck coefficient.", "While one sign of carrier conducts, the coefficient depends on how the relaxation time changes with energy, and not on its length. The second set of values has scattering in proportion to the density of states, which in doped crystals missed measurements by more, nearly always falling short, and sometimes had the wrong sign.", "Doping only moves the Fermi level in the static crystal's bands, which is crude at 10²¹ per cm³. Phonon drag and polarons are left out, and whether the crystal can be so doped or so heated isn't calculated.", "The remaining notes are on the crystal's structure and ground state.", "In our tests on compounds of Rh, Ir, Pd, Pt or Au with oxygen or a halogen, the gap in r²SCAN was typically 30 to 50% narrower than HSE06's, which may itself be too wide."], "caution": "Some of these results are doubtful; see the notes after them.", "structure": {"cell": {"a": 8.388}, "sites": [["Ba", "8c", 0.25, 0.25, 0.25], ["Y", "4a", 0, 0, 0], ["Au", "4b", 0.5, 0.5, 0.5], ["O", "24e", 0.2622, 0, 0]], "relaxed_in": "r²SCAN", "starting_structure": "a calculated one from the Open Quantum Materials Database"}, "values": {"net_doping_per_cm3": [1e+18, 1e+19, 1e+20, 1e+21], "seebeck_coefficient_microvolt_per_K": {"300 K": [720, 522, 325, 143], "600 K": [800, 602, 404, 210], "900 K": [848, 650, 452, 256]}, "seebeck_coefficient_with_scattering_by_density_of_states_microvolt_per_K": {"300 K": [660, 462, 267, 93], "600 K": [754, 555, 358, 170], "900 K": [806, 608, 410, 216]}, "conductivity_over_relaxation_time_1e18_per_ohm_m_s": {"300 K": [0.0081, 0.081, 0.8, 7.1], "600 K": [0.006, 0.06, 0.59, 5.5], "900 K": [0.0048, 0.048, 0.48, 4.5]}, "fermi_level_below_the_valence_band_top_eV": {"300 K": [-0.16, -0.1, -0.03, 0.04], "600 K": [-0.37, -0.25, -0.13, 0.0], "900 K": [-0.61, -0.43, -0.25, -0.06]}, "conductivity_mass_in_electron_masses": {"300 K": [3.5, 3.5, 3.5, 4.0], "600 K": [4.7, 4.7, 4.8, 5.1], "900 K": [5.9, 5.9, 5.9, 6.2]}, "seebeck_mass_in_electron_masses": {"300 K": [5.8, 5.8, 5.8, 5.7], "600 K": [5.4, 5.4, 5.4, 5.3], "900 K": [5.2, 5.2, 5.2, 5.1]}, "highest_power_factor_over_relaxation_time_1e10_W_per_m_K2_s": {"300 K": 15, "600 K": 24, "900 K": 30}, "doping_at_that_power_factor_per_cm3": {"300 K": 8e+20, "600 K": 1e+21, "900 K": 1e+21}, "seebeck_coefficient_at_that_power_factor_microvolt_per_K": {"300 K": 162, "600 K": 210, "900 K": 256}, "gap_of_these_bands_eV": 2.06}, "ground_state": {"method": "r²SCAN", "program": "dft", "energy_above_hull_meV_per_atom": 0, "magnetic_order": "none"}, "notes_on_the_results": {"notes": ["The bands have a gap of 2.06 eV, against a gap of 2.14 eV without spin–orbit coupling.", "Within 0.3 eV of their top, the valence bands have maxima at X (3 valleys), at Γ (one valley, shared by 2 bands, 0.22 eV lower), at Γ (one valley, 0.24 eV lower) and at X (3 valleys, 0.30 eV lower). Valleys with a barrier of under 15 meV between them count as one.", "The highest power factor is sought among the dopings of 10¹⁷ to 10²¹ per cm³ that give the coefficient the carriers' own sign, and leave the Fermi level within 0.5 eV of the gap. At 600 and 900 K it is still rising at one of those limits."]}, "run_times": {"this_property": ["r²SCAN+SOC single point with band energies, 3 runs (10 atoms, 4×4×4 k-mesh): from 6 s (bands at 20 k-points) to 15 s (bands at 82 k-points) on 16 vCPUs (Intel Xeon), summing to 33 s.", "BoltzTraP2, band interpolation and Boltzmann transport (10 atoms, 12 bands, 155 irreducible k-points): 7 s on 4 vCPUs (AMD EPYC).", "BoltzTraP2, band interpolation and search for valleys (10 atoms, 12 bands, 155 irreducible k-points): 3 s on 4 vCPUs (AMD EPYC).", "Together these used 9.5 vCPU-minutes."]}}